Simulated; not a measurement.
{"formula": "Li2PbUSe4", "space_group": "P2/m", "property": "effective masses", "method": {"name": "r²SCAN without spin–orbit coupling or phonons, as the bare bands' conductivity masses, averaged over each edge's carriers at 300 K", "program": "The DFT code and BoltzTraP2 26.3.1"}, "notes": ["A carrier's mass is the harmonic mean over directions.", "The distance to the next band is the least at one k-point, among the states within 0.1 eV of the edge.", "The moments are held in their order, which a real crystal may have lost at 300 K. Another order, even of nearly the same energy, can halve or double a heavy mass.", "Values are capped at 50 mₑ. A heavier mass is only rough, and the interpolation's noise can make it far too light.", "In reality an actinide's 5f bands are much changed by spin–orbit coupling and by correlation, which are left out, so the figures for any edge that is made of them are only a rough guide.", "The remaining notes are on the crystal's structure and ground state.", "A partly filled 5f shell has several states in r²SCAN, and a calculation can end in one that is up to 0.1 eV per atom above the lowest, with another gap and another ranking of the magnetic orders.", "The ground state's moments on uranium are the spins alone, without the orbital moments that spin–orbit coupling brings. The real moments on uranium, and their order, may be quite different, or they may vanish.", "r²SCAN puts the filled 5f levels of uranium too high and the empty ones too low, so the real gap may be much wider than r²SCAN's. The ground state leaves out spin–orbit coupling, which may narrow or close its gap.", "r²SCAN can choose the wrong magnetic order, or give one to a crystal that really has none."], "caution": "Some of these results are doubtful; see the notes after them.", "structure": {"cell": {"a": 6.918, "b": 4.175, "c": 7.37, "beta": 110.68}, "sites": [["Li", "1a", 0, 0, 0], ["Li", "1f", 0, 0.5, 0.5], ["Pb", "1e", 0.5, 0.5, 0], ["U", "1g", 0.5, 0, 0.5], ["Se", "2m", 0.2441, 0, 0.7201], ["Se", "2n", 0.244, 0.5, 0.2594]], "relaxed_in": "r²SCAN", "starting_structure": "a calculated one from the Alexandria database"}, "values": {"electron_mass_mₑ": 4.5, "electron_masses_by_direction_mₑ": {"along b": 2.7, "along a": 3.6, "normal to the ab plane": "over 50"}, "electron_density_of_states_mass_mₑ": 3.6, "effective_density_of_conduction_states_at_300_K_per_cm3": 1.7e+20, "distance_to_the_next_conduction_band_of_its_spin_eV": 0.18, "hole_mass_mₑ": 2.1, "hole_masses_by_direction_mₑ": {"along b": 0.74, "along a": 20, "normal to the ab plane": "over 50"}, "hole_density_of_states_mass_mₑ": 4.2, "effective_density_of_valence_states_at_300_K_per_cm3": 2.1e+20, "distance_to_the_next_valence_band_of_its_spin_eV": 0.23}, "ground_state": {"method": "r²SCAN", "program": "dft", "energy_above_hull_meV_per_atom": 29, "magnetic_order": "antiferromagnetic", "kind_of_order_is_decided_in_this_method": false}, "notes_on_the_results": {"notes": ["Electrons: 2.67 mₑ along b, 3.64 along a and 77 normal to the ab plane, with a harmonic mean of 4.53. Their density-of-states mass, with all bands and valleys, is 3.65 mₑ. At the edge's own wavevector, the next band of its spin lies 0.27 eV higher. Among the states within 0.1 eV of the edge, that vertical distance falls to about 0.18 eV.", "Holes: 0.74 mₑ along b, 20.5 along a and 4900 normal to the ab plane, with a harmonic mean of 2.15. Their density-of-states mass, with all bands and valleys, is 4.16 mₑ. At the edge's own wavevector, the next band of its spin lies 0.31 eV lower. Among the states within 0.1 eV of the edge, that vertical distance falls to about 0.23 eV.", "The gap of these bands, 0.59 eV, is well under HSE06's, 1.72, so their edges may be other states than the real ones, or have other shapes.", "The magnetic cell is twice as large as the crystal's primitive cell. That folds the bands, so the next band can be the same one, brought from another wavevector.", "The remaining notes are on the crystal's structure and ground state.", "The magnetic order is undecided, since the lowest states are too close to rank with confidence.", "The gap depends on the order: in r²SCAN and on the same k-points, another state, with a net moment of 2.0 μB per formula unit, has a gap that is 0.05 eV narrower."], "on_the_method": {"known_error": "We have no test on magnets or on bands as narrow as its electrons', whose masses depend strongly on the functional, and whose real carriers often hop as small polarons."}}, "run_times": {"this_property": ["r²SCAN single point with band energies, 6 runs (16 atoms, 100 k-points, spin-polarised): from 23 s (bands at 1 k-point) to 2.0 min (bands at 320 k-points) on 16 vCPUs (Intel Xeon), summing to 7.8 min.", "BoltzTraP2, band interpolation and Boltzmann transport (16 atoms, 12 bands, 497 irreducible k-points): 7 s on 4 vCPUs (AMD EPYC).", "Together these used 2.1 vCPU-hours."]}}